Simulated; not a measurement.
{"formula": "BaCuBi", "space_group": "P6_3/mmc", "property": "surface energy and work function", "of": {"face": "(1 0 -1 0)", "termination": "Cu (out of CuBi), with Bi (out of CuBi) at 1.35 Å and 2 Ba at 2.71 Å beneath it as cut"}, "method": {"name": "r²SCAN+rVV10 on a slab", "program": "dft", "known_error": "In our r²SCAN tests, work functions were 0.2 eV too low on average and up to 0.7 (37 faces of 16 crystals), and five elements' mean surface energies within 21% of measurement; compounds' are untested."}, "notes": ["Those differ slightly, which adds to the error of any difference between the runs, and can by itself fail a check.", "The surface stress is rough: in our test on one face of a metal, it went from 0.8 to 1.9 N/m with the mesh and the thickness.", "The cut isn't flat, but goes round some atoms.", "The cut breaks 17.9 Ba–Cu (3.61 Å), 9.0 Ba–Bi (3.61 Å) and 4.5 Cu–Bi (2.71 Å) bonds per nm², for the two new faces together.", "The slab is bare and stoichiometric. A learned potential (PET-OMat) chose its cut and starting positions, from which r²SCAN+rVV10 relaxed it. A reconstruction may have been missed, and no other thickness was tried.", "The values leave out spin–orbit coupling."], "caution": "Some of these results are doubtful; see the notes after them.", "values": {"surface_energy_J_per_m2": 0.74, "work_function_eV": null, "tensile_surface_stress_averaged_over_directions_N_per_m": -0.2, "outer_atoms_move_out_from_slab_middle_A": {"Cu": -0.47}}, "structure": {"cell": {"a": 4.691, "c": 9.524}, "sites": [["Ba", "2a", 0, 0, 0], ["Cu", "2c", "1/3", "2/3", 0.25], ["Bi", "2d", "1/3", "2/3", 0.75]], "relaxed_in": "r²SCAN+rVV10", "starting_structure": "a measured one from the Crystallography Open Database", "slab": {"atoms": 24, "thickness_A": 16.3, "surface_cell": {"a": 4.69, "b": 9.52, "gamma": 90.0}}}, "ground_state": {"method": "r²SCAN+rVV10", "program": "dft", "energy_above_hull_meV_per_atom": 62, "magnetic_order": "none"}, "notes_on_the_results": {"notes": ["The crystal has next to no gap, but the slab has one of 0.39 eV, and its Fermi level is taken at the middle of that. So its levels are unreliable, and aren't given as values.", "The remaining notes are on the crystal's structure and ground state.", "The ground state's bands, in r²SCAN+rVV10, touch or overlap only slightly, and that functional can close a real gap.", "Spin–orbit coupling takes the ground state's density of states at the Fermi level from 0.04 to 0.08 per eV per atom."]}, "run_times": {"this_property": ["The learned potential PET-OMat, first guess at the structure, which DFT may not use (6 atoms): 8 s on 4 vCPUs (Intel Xeon).", "The learned potential PET-OMat, screening and relaxations of candidate slabs, 4 runs (at most 112 atoms): from 21 s (1 face) to 2.9 min (13 faces) on 16 vCPUs, summing to 4.6 min.", "r²SCAN+rVV10 relaxation in a fixed cell, 3 runs (cell with vacuum, 5 steps): from 51 s (24 atoms, 32 k-points) to 52 s (24 atoms, 40 k-points) on 16 vCPUs (AMD EPYC), summing to 2.6 min.", "r²SCAN+rVV10 single point, 3 runs: from 25 s (12 atoms, 588 k-points) to 52 s (24 atoms, 72 k-points, cell with vacuum) on 16 vCPUs (AMD EPYC), summing to 2.1 min.", "r²SCAN+rVV10 single point, 2 runs (6 atoms): 61 s (1,152 k-points) and 2.8 min (1,260 k-points) on 4 vCPUs (AMD EPYC).", "r²SCAN+rVV10 single point (24 atoms, 84 k-points, cell with vacuum): 2.1 min on 16 vCPUs (AMD EPYC).", "r²SCAN+rVV10 single point with band energies (24 atoms, 72 k-points, bands at 18 k-points, cell with vacuum): 64 s on 16 vCPUs (AMD EPYC).", "Together these used 3.6 vCPU-hours.", "These runs were for 3 cuts of its faces together."]}}